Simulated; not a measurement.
{"formula": "La3As2Te", "space_group": "Immm", "property": "orbital make-up of the electronic states", "method": {"name": "r²SCAN+rVV10, with Löwdin's projections of the states", "program": "our DFT code", "known_error": "In our tests on 61 crystals, our DFT code and VASP agreed within 0.05 eV on a centre and 1 point on a share nine times in ten, but another choice of orbitals often changes a share by 10 to 60% of itself, and typically moves a centre by 0.1 eV, or by 0.3 for an early metal's d and 0.7 for a metal's p."}, "notes": ["Our DFT code projects the states on free atoms' orbitals, made orthogonal by Löwdin's method, and our own script averages over energy, so counts and shares are approximate.", "A shell's centre is the mean energy of the middle 80% of its filled states, over all its element's atoms, and its marks are the means around their 10% and 90% points. Its count includes its share of the bonds, so a formally empty shell has one too.", "Energies are from the Fermi level, and states are counted down to −12 eV, or −17 for La 5d, As 4s, As 4p, Te 5s and Te 5p. A shell may have gaps between its marks, so its centre is a mean and needn't be a level. Weight in a distant band can pull a mark far out, and the centre too.", "Densities of states are of both spins, and are converged to about 5%, except beside narrow peaks and in dips. Those at the Fermi level are averaged over about 0.1 eV, so beside a steep edge they take in its tail.", "The rest of the states lies in shells that aren't named, such as most elements' outer s, or in no orbital, as between the atoms. Most metals' empty p shells aren't projected on, so their neighbours' counts and shares take in part of that weight.", "The d shell of La is wide enough to take in part of the neighbours' states, so its weight in the filled states and at the Fermi level can be too high.", "The f shell of La is empty in the free atom, so its count is mixed in from other states, and its weight in the filled states and at the Fermi level depends much on the projection.", "These states are calculated without spin–orbit coupling, which would split Te 5p."], "values": {"filled_shells": {"La 5d": {"electrons_per_atom": 2.0, "centre_eV": null, "lower_mark_eV": null, "upper_mark_eV": -0.8}, "La 4f": {"electrons_per_atom": 0.2, "centre_eV": -2.2, "lower_mark_eV": -5.0, "upper_mark_eV": -0.5}, "As 4s": {"electrons_per_atom": 1.5, "centre_eV": -10.44, "lower_mark_eV": -10.7, "upper_mark_eV": -10.2}, "As 4p": {"electrons_per_atom": 3.8, "centre_eV": -2.45, "lower_mark_eV": -3.3, "upper_mark_eV": -1.9}, "Te 5s": {"electrons_per_atom": 1.6, "centre_eV": -11.99, "lower_mark_eV": -12.2, "upper_mark_eV": -11.6}, "Te 5p": {"electrons_per_atom": 4.4, "centre_eV": -3.76, "lower_mark_eV": -4.5, "upper_mark_eV": -2.6}}, "states_at_the_fermi_level_per_eV_per_atom": 0.33, "mean_states_per_eV_per_atom_in_ranges_from_the_fermi_level": {"−1.5 to 0 eV": 0.11, "−0.3 to 0 eV": 0.28, "0 to 0.3 eV": 0.39, "0 to 1.5 eV": 0.78}, "shares_at_the_fermi_level_percent": {"La 5d": 75, "La 4f": 11, "As 4p": 7, "Te 5p": 3, "the rest": 4}, "states_at_the_fermi_level_per_eV_per_atom_of_its_element": {"La 5d": 0.49, "La 4f": 0.075, "As 4s": 0.002, "As 4p": 0.067, "Te 5s": 0.002, "Te 5p": 0.053}}, "structure": {"cell": {"a": 4.405, "b": 6.282, "c": 13.349}, "sites": [["La", "2a", 0, 0, 0], ["La", "4i", 0, 0, 0.3198], ["As", "4j", 0.5, 0, 0.1636], ["Te", "2d", 0.5, 0, 0.5]], "relaxed_in": "r²SCAN+rVV10", "starting_structure": "a guess, made by putting other elements into a known structure and scaling its cell"}, "ground_state": {"method": "r²SCAN+rVV10", "program": "our DFT code", "energy_above_hull_meV_per_atom": 20, "magnetic_order": "none"}, "notes_on_the_results": {"notes": ["Part of La 5d lies far down, among the s bands, which pull its lower mark down to −8.4 eV, and can pull its centre too, which comes out at −3.01 eV, so neither is given as a value.", "Within 1.5 eV of the Fermi level the density of states, per eV and atom and averaged over about 0.1 eV, is highest (1.88) at the upper end of that range. Unaveraged, it is under 0.002, as in a gap or a very light band, from about −1.39 to −1.04 eV.", "The remaining notes are on the crystal's structure and ground state.", "The crystal lies 20 meV per atom above another structure of this formula, one from OQMD in space group P-3m1."]}, "run_times": {"this_property": ["Our DFT code, r²SCAN+rVV10 single point with density of states (6 atoms, 9×9×9 k-mesh, 16×16×16 k-mesh for the density of states): 48 s on 16 vCPUs (Intel Xeon)."]}}